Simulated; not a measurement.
{"formula": "PtSi64", "space_group": "R-3m", "property": "spin–orbit splittings at the band edges", "method": {"name": "r²SCAN with spin–orbit coupling", "program": "dft", "known_error": "In our tests on 11 semiconductors with no atom heavier than tellurium, r²SCAN's split-off energies were typically 5% under the measured ones (in Carrier and Wei, arXiv:cond-mat/0403409), while its gaps are usually too narrow, and its spin splittings have had only one test against measurement (Sakano et al., arXiv:1205.3005)."}, "notes": ["The bands, and so the gap, were made self-consistent with spin–orbit coupling, with no atom moved.", "The crystal has an inversion, which with time reversal keeps every level twofold, so no band's spins are split.", "But for a few atoms, the crystal's cell is nearly 32 copies of a smaller one. The smaller cell's bands and phonon branches are folded into this one's zone, so a gap may be direct, or a state or mode lie at Γ, only by that folding.", "Coordinates of k are in the reciprocal axes of the conventional cell.", "The remaining notes are on the crystal's structure and ground state.", "In an intermetallic compound, boride, carbide or silicide of a transition metal, the gap in r²SCAN can be too wide as well as too narrow."], "values": {"r²SCAN_gap_without_the_coupling_eV": 0.52, "r²SCAN_gap_with_the_coupling_eV": 0.5, "valence_top_at": "Γ", "conduction_bottom_at": "near k = (0.34, 0, 0.31)", "valence_spin_splitting_meV": 0, "valence_spin_splitting_coefficient_α_eV_Å": 0, "conduction_spin_splitting_meV": 0, "conduction_spin_splitting_coefficient_α_eV_Å": 0}, "structure": {"cell": {"a": 15.456, "c": 18.919}, "sites": [["Pt", "3a", 0, 0, 0], ["Si", "6c", 0, 0, 0.1847], ["Si", "6c", 0, 0, 0.3102], ["Si", "18h", 0.0829, 0.9171, 0.3534], ["Si", "18h", 0.0829, 0.9171, 0.4784], ["Si", "18h", 0.0846, 0.9154, 0.8534], ["Si", "18h", 0.0884, 0.9116, 0.9777], ["Si", "18h", 0.1648, 0.8352, 0.6425], ["Si", "18h", 0.1666, 0.8334, 0.5182], ["Si", "36i", 0.0002, 0.2499, 0.3133], ["Si", "36i", 0.0005, 0.2507, 0.8113]], "relaxed_in": "r²SCAN", "starting_structure": "a calculated one from the Open Quantum Materials Database"}, "ground_state": {"method": "r²SCAN", "program": "dft", "energy_above_hull_meV_per_atom": 38, "magnetic_order": "none"}, "notes_on_the_results": {"notes": ["Without the coupling, the valence edge at Γ has three levels within 273 meV. With it, the second pair of levels there lies 26 meV lower than the first, and the third 290 meV lower. The closest fit to one threefold level has a split-off energy of 42 meV. That doesn't count as a value, since unrelated levels can fit so small an energy by chance.", "Without the coupling, the conduction edge isn't a threefold level that lies clear of the other bands, so it gets no split-off energy."]}, "run_times": {"this_property": ["r²SCAN+SOC single point with band energies (65 atoms, 3×3×3 k-mesh, with a search for the band edges over many further k-points): 73 s on 16 vCPUs (AMD EPYC)."]}}